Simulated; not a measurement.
{"formula": "Y2MnSi", "space_group": "Amm2", "property": "Bader charges", "method": {"name": "r²SCAN, with Bader's analysis of the density", "program": "our DFT code", "known_error": "In our tests on over 100 crystals, our DFT code's and VASP's mean charges of an element differed by 0.01 e in the median, and by about 0.3 e at most, in perchlorates, where our DFT code's match a calculation with all the electrons."}, "notes": ["Sites are numbered by element in the order of the structure's list, and are given only where an element's atoms differ by 0.05 e or more.", "A Bader charge is not an oxidation state: in a salt it's usually smaller, and in an alloy it also counts how the atoms share the space.", "Our own script averages the atoms' charges, and gives any maximum of the density on a bond between two like atoms of a non-metal or metalloid to those atoms.", "Electrons between the atoms, as in an electride, count as an atom's unless the density has a maximum there.", "The remaining notes are on the crystal's structure and ground state.", "r²SCAN can give a metal moments that are too large, or that the real one lacks, and can choose the wrong order."], "structure": {"cell": {"a": 4.143, "b": 4.073, "c": 11.121}, "sites": [["Y", "2a", 0, 0, 0], ["Y", "2b", 0.5, 0, 0.2853], ["Mn", "2a", 0, 0, 0.7081], ["Si", "2b", 0.5, 0, 0.5746]], "relaxed_in": "r²SCAN", "starting_structure": "a calculated one from the Alexandria database"}, "values": {"mean_charges_e": {"Y": 1.49, "Mn": -1.0, "Si": -1.98}, "charges_of_unlike_sites_e": {"Y1": 1.55, "Y2": 1.43}, "mean_basin_volumes_Å3": {"Y": 18.2, "Mn": 26.8, "Si": 30.7}}, "ground_state": {"method": "r²SCAN", "program": "our DFT code", "energy_above_hull_meV_per_atom": 38, "magnetic_order": "ferromagnetic"}, "run_times": {"this_property": ["Our DFT code, r²SCAN single point with Bader charges (4 atoms, 2,304 k-points, spin-polarised): 79 s on 16 vCPUs (Intel Xeon)."]}}